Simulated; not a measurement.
{"formula": "C10H16N4O5", "space_group": "C2/c", "property": "Bader charges", "method": {"name": "r²SCAN+rVV10, with Bader's analysis of the density", "program": "our DFT code", "known_error": "In our tests on over 100 crystals, our DFT code's and VASP's mean charges of an element differed by 0.01 e in the median, and by about 0.3 e at most, in perchlorates, where our DFT code's match a calculation with all the electrons."}, "notes": ["Sites are numbered by element in the order of the structure's list, and are given only where an element's atoms differ by 0.05 e or more.", "A Bader charge is not an oxidation state: in a salt it's usually smaller, and in an alloy it also counts how the atoms share the space.", "Our own script averages the atoms' charges, and gives any maximum of the density on a bond between two like atoms of a non-metal or metalloid to those atoms.", "The remaining notes are on the crystal's structure and ground state.", "In a crystal of molecules, the gap in r²SCAN+rVV10 was typically 35 to 45% narrower than by G₀W₀ in our tests."], "values": {"mean_charges_e": {"C": 0.73, "H": 0.28, "O": -1.27, "N": -1.37}, "charges_of_unlike_sites_e": {"C1": 0.0, "C2": 0.39, "C3": 0.42, "C4": 1.1, "C5": 1.73, "H1": 0.04, "H2": 0.14, "H3": 0.62, "H4": 0.05, "H5": 0.23, "H6": 0.08, "H7": 0.56, "H8": 0.57}, "mean_basin_volumes_Å3": {"C": 8.8, "H": 4.4, "O": 17.5, "N": 14.5}}, "structure": {"cell": {"a": 8.981, "b": 13.484, "c": 10.41, "beta": 100.66}, "sites": [["C", "8f", 0.0973, 0.0823, 0.1186], ["C", "8f", 0.1329, 0.1773, 0.9098], ["C", "8f", 0.1621, 0.1034, 1.0006], ["C", "8f", 0.1889, 0.4172, 0.145], ["C", "8f", 0.2099, 0.2986, 0.5168], ["H", "8f", -0.0071, 0.1243, 0.1155], ["H", "8f", 0.0537, 0.238, 0.9017], ["H", "8f", 0.0601, 0.3815, 0.7036], ["H", "8f", 0.0717, 0.0034, 0.1254], ["H", "8f", 0.1077, 0.4486, 0.1978], ["H", "8f", 0.1762, 0.1033, 0.2073], ["H", "8f", 0.1863, 0.4792, 0.4915], ["H", "8f", 0.2282, 0.2059, 0.7386], ["O", "4e", 0, 0.5756, 0.25], ["O", "8f", 0.1831, 0.3046, 0.6314], ["O", "8f", 0.1794, 0.3625, 0.4291], ["N", "8f", 0.2269, 0.1628, 0.8212], ["N", "8f", 0.2258, 0.4541, 0.0363]], "relaxed_in": "r²SCAN+rVV10", "starting_structure": "a measured one from the Crystallography Open Database"}, "ground_state": {"method": "r²SCAN+rVV10", "program": "our DFT code", "energy_above_hull_meV_per_atom": 143, "magnetic_order": "none"}, "run_times": {"this_property": ["Our DFT code, r²SCAN+rVV10 single point with Bader charges (70 atoms, 63 k-points): 31 s on 16 vCPUs (AMD EPYC)."]}}